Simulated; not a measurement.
{"formula": "K2PtH6", "space_group": "Fm-3m", "property": "electric field gradients and quadrupole couplings", "method": {"name": "r²SCAN", "program": "dft", "known_error": "In our tests on 74 crystals, 83 quadrupole couplings of various elements lay typically 10% from the measured ones, and within 25% four times in five, though small ones can be far off."}, "notes": ["The gradients are for atoms at rest. Vzz is the tensor's principal value of largest size. A coupling is the size of eQVzz/h, for the isotope's tabulated quadrupole moment Q (Stone, IAEA, INDC(NDS)-0833, 2021).", "Spin–orbit coupling is left out, which can move the gradients at and beside Pt. In our tests it moved some heavy elements' by next to nothing, and Bi's in Bi₂Se₃ by over half.", "Our tests had no ²H.", "The remaining notes are on the crystal's structure and ground state.", "The gap in r²SCAN is typically 20 to 30% too narrow, by our tests.", "With spin–orbit coupling a gap in r²SCAN is usually too narrow, so it needn't be nearer the real one than the gap without."], "values": {"sites": {"K": {"Vzz_1e21_V_per_m2": 0.0}, "Pt": {"Vzz_1e21_V_per_m2": 0.0}, "H": {"Vzz_1e21_V_per_m2": 1.28, "asymmetry": 0.0, "Vzz_axis": "along ⟨100⟩ (towards a neighbouring Pt)", "isotope": "2H", "quadrupole_coupling_size_MHz": 0.088, "highest_NQR_line_MHz": 0.066}}}, "structure": {"cell": {"a": 8.114}, "sites": [["K", "8c", 0.25, 0.25, 0.25], ["Pt", "4a", 0, 0, 0], ["H", "24e", 0.2021, 0, 0]], "relaxed_in": "r²SCAN", "starting_structure": "a calculated one from the Materials Project"}, "ground_state": {"method": "r²SCAN", "program": "dft", "energy_above_hull_meV_per_atom": 0, "magnetic_order": "none"}, "notes_on_the_results": {"notes": ["Among the atoms of H, Vzz lies along 3 different directions."]}, "run_times": {"this_property": ["r²SCAN single point with electric field gradients (9 atoms, 7×7×7 k-mesh): 5 s on 4 vCPUs (AMD EPYC)."]}}